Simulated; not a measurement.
{"formula": "ScPt", "space_group": "Pm-3m", "property": "relaxed structure and ground state", "method": {"name": "revPBE", "program": "dft", "in_general": "The crystal is relaxed with density functional theory in a plane-wave PAW code, using revPBE, a GGA functional, with spin. DFT starts from a learned potential's guess (PET-MAD or PET-OMat) where that lies near the starting structure, and from the starting structure too where the guess goes far. A few collinear magnetic orders are tried wherever a moment survives, and the relaxation keeps the starting symmetry unless such an order lowers it. All this is at 0 K, for perfectly ordered crystals, without zero-point energy, spin–orbit coupling, a Hubbard U or long-range dispersion forces."}, "structure": {"cell": {"a": 3.323}, "sites": [["Sc", "1a", 0, 0, 0], ["Pt", "1b", 0.5, 0.5, 0.5]], "relaxed_in": "revPBE", "starting_structure": "a measured one from the Crystallography Open Database", "before_relaxation": {"space_group": "Pm-3m", "cell": {"a": 3.268}, "sites": [["Sc", "1a", 0, 0, 0], ["Pt", "1b", 0.5, 0.5, 0.5]]}}, "values": {"volume_Å3_per_atom": 18.35, "density_g_per_cm3": 10.86, "formation_energy_eV_per_atom": -1.207, "band_gap_eV": 0.0, "magnetic_order": "none"}, "measured": ["Measured at an unlisted temperature: a = 3.268 Å (Physical Review, Section A 137, 119, 1965; COD 1523662). The relaxed volume is 5.1% larger."], "notes_on_the_results": {"notes": ["Relaxed ScPt: space group Pm-3m, 2 atoms in the primitive cell, 18.35 Å³ per atom, 10.86 g/cm³", "Neighbours: Sc has 8 Pt at 2.88 Å and 6 Sc at 3.32 Å. Pt has 8 Sc at 2.88 Å and 6 Pt at 3.32 Å.", "Formation energy: −1.207 eV per atom, from hcp Sc (space group P6_3/mmc, ferromagnetic in revPBE, unlike the real metal) and fcc Pt (space group Fm-3m).", "Magnetism: no moments. No lower state came from starting with parallel spins.", "Band gap (revPBE): none, so it is a metal. The density of states at the Fermi level, averaged over about 0.1 eV, is 0.62 per eV per atom."]}, "run_times": {"this_calculation": ["revPBE single point, 4 runs (2 atoms): from 4 s (256 k-points, spin-polarised) to 5 s (1,458 k-points, spin-polarised, light settings) on 4 vCPUs (Intel Xeon), summing to 17 s.", "revPBE relaxation, 2 runs (2 atoms): 7 s (2,916 k-points, 5 steps) and 8 s (5,488 k-points, 4 steps) on 4 vCPUs (Intel Xeon).", "revPBE single point with band energies (2 atoms, 1,372 k-points, bands at 204 k-points): 5 s on 4 vCPUs (Intel Xeon).", "Together these used 2.5 vCPU-minutes."]}}